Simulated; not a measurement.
{"film": "amorphous In–Ga–Zn oxide (In:Ga:Zn = 5:1:6)", "defect": "an oxygen vacancy", "method": "Plane-wave PAW DFT in VASP 6.6.1, with the potentials In_d, Ga_d_GW, Zn, O and H, at 450 eV, in a periodic amorphous cell of about 72 metal atoms, made self-consistent at the one k-point (¼, ¼, ¼). Each run begins with a rough one in PBEsol, which in a charged cell gives a BRMIX warning, as it starts from neutral atoms. Every run is a single point at a structure that r²SCAN relaxed in our DFT code, in a cell that a learned potential had quenched. A defect's structure is a minimum from a search about one site. It needn't be the lowest there, nor its charge the stable one. The cell has one defect for about 100 O, and a uniform background cancels any charge. Its O are matched to the perfect film's by the least movement, which also names any vacant site, and a distance from the defect is from the nearest of that site and its H. r²SCAN and LAK are meta-GGAs, and HSE06 is a screened hybrid. A quadrupole coupling, as NMR sees it, is C_Q = eQV_zz/h, where V_zz is the largest principal value in size of the electric field gradient at the nucleus, with the atoms at rest and no spin. η is that tensor's asymmetry, from 0 to 1, and near 1 the sign of C_Q means little. Q is 2.85783 for ²H, −25.58 for ¹⁷O, 772 for ¹¹⁵In, 107 for ⁷¹Ga and 122 for ⁶⁷Zn, in mb (Pyykkö, Mol. Phys. 116, 1328, 2018), the last good to 8%. The cores are frozen, so their polarisation is left out. The atoms described are any H, any hydroxyl's O, the nearest metal to any H on metal and, where electrons are trapped, the nearby metal or pair of metals whose spheres gain most s electrons in r²SCAN. Beside an H, those must also match the metals that hold the electrons in our DFT code. If that leaves no O or no metal, the most changed one is added, which is that within 4 Å whose 1s level the defect moves most, up or down. In, Ga and Zn count as bonded to O within 2.65, 2.35 and 2.5 Å, and to H within 2.45, 2.2 and 2.25, and H to O within 1.3.", "film's_making": "The film is modelled by 7 cubic, periodic and stoichiometric cells of 162 atoms, with no surface and no hydrogen of their own. A learned potential cooled each from a melt, at 10 K/ps from 1,900 to 700 K, at no pressure. 1 more of this film's cells was dropped for beginning to crystallise. r²SCAN relaxed the cells to zero pressure, though a cube keeps a shear stress of about 1 GPa, and aged them: it put a vacancy (neutral, and +2) or a proton at each O, or a hydride beside each metal atom, relaxed, undid that and relaxed again, and kept any form that was over 0.04 eV lower with no O–O or metal–metal bond. A wider search can still find lower ones. A sputtered or ALD film isn't made so, and its structure may differ.", "known_errors": "Against PySCF's r²SCAN with all electrons in 11 small molecules, the gradients at In, Ga and Zn were on average 10 to 12% too small with the usual potentials, and 2 to 4% with semicore ones, which free the next s and p shells. With either they were about 4% too small at O, and 3% too large at H. In four cells of amorphous InGaZnO₄, semicore potentials raised In's by 10%, Ga's by 9% and Zn's by 4%. No value here is corrected for that. In five defects' cells with the usual potentials, a cutoff of 600 eV or four k-points moved an element's in r²SCAN by under 1% on average. No larger cell was tried, and no second code has repeated a film.", "lab_check": "Against seven measured couplings of Zn, Ga and O in crystalline oxides and hydroxides, r²SCAN's median miss was 20%, which misses our bar of 15%, LAK's 20% and HSE06's 18%. r²SCAN's were 20 to 26% too small at three Ga, 43% at the one Zn, and up to 17% too large at three O. With semicore potentials, which we tried afterwards, its median miss was 18%. We found none at In or H, or in a film.", "series": "Quadrupole couplings: oxygen vacancies in amorphous In–Ga–Zn oxide (In:Ga:Zn = 5:1:6)", "cell": {"name": "cell 1, site 149", "atoms_with_no_defect": "In30 Ga6 Zn36 O90", "side_Å": 12.66, "film's_density_g/cm³": 6.14}, "charge": "+2", "metals_about_the_vacant_site_in_the_perfect_film": "In2Zn2", "atoms_within_4_Å_of_the_defect_or_described_below,_by_their_numbers_in_this_cell,_xyz_in_Å": "the vacant site: 0.00 0.00 0.00; Zn 40: 0.51 -1.93 0.14; O 82: 1.90 -0.76 -0.54; O 143: -1.99 0.13 1.02; Zn 61: -0.51 0.04 2.34; In 26: 1.79 1.34 -0.86; O 129: -1.31 -2.25 -0.19; In 25: -2.52 -0.51 -0.88; O 90: 0.92 0.88 -2.65; Zn 58: -2.01 2.14 0.73; O 115: -2.23 1.53 -1.38; O 88: 2.03 2.15 1.04; O 121: -0.86 1.98 2.45; Zn 63: 1.71 -1.74 -2.31; O 133: 1.32 0.02 3.14; Zn 39: -0.84 1.78 -2.83; O 113: 1.48 -2.70 1.63; O 92: -0.91 -1.80 2.97; Zn 51: 3.10 -1.87 0.78; O 94: 1.05 -3.36 -1.28; Zn 42: 2.87 0.86 2.38", "nuclei": [{"nucleus": "¹⁷O of atom 82", "is": "the most changed O within 4 Å", "neighbours_(and_how_many_O_each_metal_has)": "Zn at 1.95 Å (4 O), Zn at 2.03 Å (4 O), Zn at 2.10 Å (4 O), In at 2.12 Å (4 O)", "from_the_defect_Å": 2.12, "in_the_perfect_film": "Zn at 1.97 Å (4 O), Zn at 2.02 Å (4 O), In at 2.11 Å (5 O), Zn at 2.12 Å (5 O)", "moved_from_there_Å": 0.59, "in_the_perfect_film_in_r²SCAN": {"C_Q_MHz": 3.22, "η": 0.13}, "C_Q_MHz": {"r²SCAN": -1.49, "LAK": -1.31, "HSE06": -1.7}, "η": {"r²SCAN": 0.1, "LAK": 0.09, "HSE06": 0.14}}, {"nucleus": "¹¹⁵In of atom 26", "is": "the most changed metal within 4 Å", "neighbours": "O at 2.04, 2.09, 2.09 and 2.12 Å; nearest metal Zn at 3.02 Å", "from_the_defect_Å": 2.4, "in_the_perfect_film": "O at 2.07, 2.11, 2.15, 2.19 and 2.20 Å; nearest metal Zn at 3.01 Å", "moved_from_there_Å": 0.33, "in_the_perfect_film_in_r²SCAN": {"C_Q_MHz": 179, "η": 0.46}, "C_Q_MHz": {"r²SCAN": -310, "LAK": -305, "HSE06": -334}, "η": {"r²SCAN": 0.76, "LAK": 0.75, "HSE06": 0.73}}], "other_atoms_within_4_Å": {"columns": "the atom (and its neighbours), its distance from the defect in Å, C_Q in MHz in the perfect film in r²SCAN, the same here in r²SCAN, LAK and HSE06, and η here in r²SCAN", "rows": ["Zn 40 (4 O, was 5 O) 2.00 14.0 25.4 25.9 26.1 0.90", "O 143 (In2Zn2, was In3Zn) 2.24 -1.05 1.78 1.71 1.89 0.87", "Zn 61 (4 O, was 5 O) 2.39 13.0 46.7 47.7 46.9 0.10", "O 129 (In3Zn) 2.61 2.13 1.75 1.70 1.77 0.80", "In 25 (5 O) 2.72 211 331 326 348 0.89", "O 90 (In2Zn) 2.93 3.85 3.41 3.19 -3.67 1.00", "Zn 58 (5 O, was 4 O) 3.02 12.7 -24.8 -25.3 -25.6 0.92", "O 115 (InZn3) 3.04 2.10 -2.13 -2.12 -2.22 0.58", "O 88 (In2Zn2) 3.14 -2.67 -3.62 -3.43 -3.82 0.62", "O 121 (InZn3) 3.26 2.16 -2.76 -2.63 -2.92 0.06", "Zn 63 (4 O) 3.36 26.9 21.8 22.3 22.3 0.63", "O 133 (Zn4) 3.41 1.25 1.54 1.54 1.51 0.59", "Zn 39 (5 O) 3.45 -20.3 -18.4 -18.8 -18.9 0.35", "O 113 (Zn4) 3.49 -3.81 -3.53 -3.42 -3.63 0.48", "O 92 (In2Zn2) 3.59 -2.23 2.47 2.32 2.63 0.43", "Zn 51 (4 O) 3.70 -14.0 21.5 22.0 21.9 0.77", "O 94 (In2Zn2) 3.75 2.94 2.86 2.69 3.01 0.70", "Zn 42 (4 O) 3.83 -11.0 -16.5 -16.8 -17.1 0.59"]}, "run_times": ["r²SCAN ground state, with core levels and field gradients, in VASP, 2 runs (161 to 162 atoms): 756 to 877 s each on 16 vCPUs (AMD EPYC, Intel Xeon).", "LAK ground state, with core levels and field gradients, in VASP (161 atoms): 600 s on 16 vCPUs (Intel Xeon).", "HSE06 ground state, with core levels and field gradients, in VASP (161 atoms): 2,896 s on 16 vCPUs (AMD EPYC)."]}